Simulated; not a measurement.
{"formula": "Sr2Ca2BiSbO", "space_group": "I4mm", "property": "infrared spectrum", "method": {"name": "r²SCAN+rVV10, from the harmonic vibrations at Γ and the Born charges, with the response to a field in r²SCAN", "program": "dft", "known_error": "In our tests of r²SCAN on 200 measured infrared and Raman lines of 41 crystals, half of the frequencies were within 1.6% and nine in ten within 7%, soft ones worst, but no intensity was compared with a measurement."}, "notes": ["By symmetry, the optical modes are B1, seen in Raman spectra alone; and 5A1 + 6E, seen in both Raman and infrared spectra.", "Only a few kinds of bond are examined in naming a mode's motion, so it may also stretch others.", "The lines are at their harmonic, transverse frequencies. Stability away from Γ wasn't calculated. Intensities are areas, averaged over directions and for a mole of the formula as it's written. A relative one has the largest as 100, and is null where symmetry forbids the line. Brackets give the direction of the field that is absorbed. Only the main shares of the kinetic energy are given.", "The values leave out spin–orbit coupling.", "The remaining notes are on the crystal's structure and ground state.", "Without spin–orbit coupling, the gap in r²SCAN+rVV10 of a compound of Pb, Bi or Po can be far wider than the real one, as it is in PbTe and Bi₂Te₃.", "With spin–orbit coupling a gap in r²SCAN+rVV10 is usually too narrow, so it needn't be nearer the real one than the gap without."], "values": {"infrared_active_lines": 11, "strongest_line_cm-1": 288, "its_intensity_km_per_mol": 1745, "total_intensity_km_per_mol": 3321, "highest_polar_longitudinal_frequency_cm-1": 338, "lines": [{"frequency_cm-1": 66, "symmetry": "E (⊥ c)", "relative_intensity": 0, "raman_active": true, "kinetic_energy": "Bi 39%, Sb 31%, Sr 29%"}, {"frequency_cm-1": 87, "symmetry": "A1 (∥ c)", "relative_intensity": 14, "raman_active": true, "kinetic_energy": "Sr 60%, Bi 34%"}, {"frequency_cm-1": 107, "symmetry": "A1 (∥ c)", "relative_intensity": 4, "raman_active": true, "kinetic_energy": "Sb 52%, Bi 27%"}, {"frequency_cm-1": 112, "symmetry": "E (⊥ c)", "relative_intensity": 21, "raman_active": true, "kinetic_energy": "Sr 70%, Bi 16%"}, {"frequency_cm-1": 118, "symmetry": "A1 (∥ c)", "relative_intensity": 3, "raman_active": true, "kinetic_energy": "Sr 91%"}, {"frequency_cm-1": 121, "symmetry": "E (⊥ c)", "relative_intensity": 0, "raman_active": true, "kinetic_energy": "Sr 68%, Sb 18%"}, {"frequency_cm-1": 133, "symmetry": "E (⊥ c)", "relative_intensity": 16, "raman_active": true, "kinetic_energy": "Ca 74%, Sb 18%"}, {"frequency_cm-1": 152, "symmetry": "A1 (∥ c)", "relative_intensity": 0, "raman_active": true, "kinetic_energy": "Ca 40%, O 32%, Sb 20%"}, {"frequency_cm-1": 161, "symmetry": "B1", "relative_intensity": null, "raman_active": true, "kinetic_energy": "Ca 100%"}, {"frequency_cm-1": 233, "symmetry": "E (⊥ c)", "relative_intensity": 0, "raman_active": true, "kinetic_energy": "Ca 99%"}, {"frequency_cm-1": 288, "symmetry": "E (⊥ c)", "relative_intensity": 100, "raman_active": true, "kinetic_energy": "O 93%", "motion": "stretches Ca–O"}, {"frequency_cm-1": 298, "symmetry": "A1 (∥ c)", "relative_intensity": 31, "raman_active": true, "kinetic_energy": "O 53%, Ca 42%"}]}, "structure": {"cell": {"a": 4.792, "c": 16.982}, "sites": [["Sr", "2a", 0, 0, 0], ["Sr", "2a", 0, 0, 0.3298], ["Ca", "4b", 0, 0.5, 0.1621], ["Bi", "2a", 0, 0, 0.798], ["Sb", "2a", 0, 0, 0.5299], ["O", "2a", 0, 0, 0.1606]], "relaxed_in": "r²SCAN+rVV10", "starting_structure": "a calculated one from the Open Quantum Materials Database"}, "ground_state": {"method": "r²SCAN+rVV10", "program": "dft", "energy_above_hull_meV_per_atom": 1, "magnetic_order": "none"}, "notes_on_the_results": {"notes": ["The Born charges, as means over directions and each element's atoms, are 2.34 for Sr, 2.23 for Ca, −2.86 for Bi, −3.09 for Sb and −3.19 for O."]}, "run_times": {"this_property": ["r²SCAN+rVV10 finite-difference Γ-point phonons with their ground state (7 atoms, 147 k-points): 41 s on 16 vCPUs (AMD EPYC).", "r²SCAN DFPT permittivity and Born charges with their ground state (7 atoms, 147 k-points, 1,176-point k-mesh for the density and further k-points of its own for the field's response): 71 s on 16 vCPUs (AMD EPYC).", "Together these used 30 vCPU-minutes."]}}